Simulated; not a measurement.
{"formula": "WOCl4", "space_group": "I4", "property": "relaxed structure and ground state", "method": {"name": "BEEF-vdW", "program": "VASP 6.6.1", "in_general": "The crystal is relaxed with density functional theory in VASP, a plane-wave PAW code, using BEEF-vdW, a nonlocal van der Waals functional that was trained on molecules, solids and surfaces, with spin. DFT starts from a learned potential's guess (PET-MAD or PET-OMat) where that lies near the starting structure, and from the starting structure too where the guess goes far. A few collinear magnetic orders are tried wherever a moment survives, and the relaxation keeps the starting symmetry unless such an order lowers it. All this is at 0 K, for perfectly ordered crystals, without zero-point energy, spin–orbit coupling or a Hubbard U. VASP gives the energies, forces and stresses, and our own optimiser moves the atoms and the cell, with the stress corrected for the finite cutoff."}, "values": {"volume_Å3_per_atom": 27.2, "density_g_per_cm3": 3.48, "formation_energy_eV_per_atom": -1.324, "band_gap_eV": 1.92, "least_direct_gap_eV": 2.04, "magnetic_order": "none"}, "structure": {"cell": {"a": 8.969, "c": 4.058}, "sites": [["W", "2a", 0, 0, 0], ["O", "2a", 0, 0, 0.4257], ["Cl", "8c", 0.0596, 0.7523, 0.9166]], "relaxed_in": "BEEF-vdW", "starting_structure": "a measured one from the Crystallography Open Database", "before_relaxation": {"space_group": "I4", "cell": {"a": 8.48, "c": 3.995}, "sites": [["W", "2a", 0, 0, 0], ["O", "2a", 0, 0, 0.455], ["Cl", "8c", 0.0669, 0.7416, 0.9211]]}}, "measured": ["Measured at an unlisted temperature: a = 8.480 Å and c = 3.995 Å (Hess and Hartung, Zeitschrift für anorganische und allgemeine Chemie 344, 157, 1966; COD 1537407). The relaxed volume is 13.6% larger. In the measured cell, the relaxed fractional coordinates put every atom within 0.12 Å of its measured place."], "notes_on_the_results": {"notes": ["Relaxed WOCl₄: space group I4, 6 atoms in the primitive cell, 27.20 Å³ per atom, 3.48 g/cm³", "Neighbours: W has 2 O at 1.73 and 2.33 Å and 4 Cl at 2.31 Å [WO₂Cl₄ octahedron, uneven bonds, angles 82 to 98°]. O has 2 W at 1.73 and 2.33 Å (180° apart). Cl has 1 W at 2.31 Å.", "The strongest bonds, judged by their lengths, form chains, and the shortest contact between those is Cl–Cl at 3.86 Å.", "Formation energy: −1.324 eV per atom, from bcc W (space group Im-3m), O₂ molecules and Cl₂ molecules.", "Magnetism: no moments survive from a start with parallel spins.", "Band gap (BEEF-vdW): 1.92 eV, indirect, from the zone-boundary point k = (0.5, 0.5, 0.5) to Γ. The least direct gap is 2.04 eV, at Γ. Here k is in the reciprocal axes of the conventional cell."]}, "run_times": {"this_calculation": ["VASP, BEEF-vdW single point (6 atoms, 45 k-points, spin-polarised, light settings): 48 s on 16 vCPUs (AMD EPYC).", "The learned potential PET-OMat, finite-difference Hessian to precondition DFT's relaxation, 2 runs (6 atoms): 10 to 11 s each on 4 vCPUs (AMD EPYC).", "VASP, BEEF-vdW relaxation, 2 runs (6 atoms): 95 s (45 k-points, 5 steps) and 2.2 min (160 k-points, 3 steps) on 16 vCPUs.", "VASP, BEEF-vdW single point with band energies (6 atoms, 81 k-points, bands at 91 k-points): 50 s on 16 vCPUs (AMD EPYC).", "Together these used 88 vCPU-minutes."]}}